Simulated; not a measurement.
{"formula": "Pb2Bi2Te5", "space_group": "P-3m1", "property": "surface energy and work function", "of": {"face": "(0 0 0 1)", "terminations": ["Te, with Bi at 1.68 Å beneath it as cut", "Pb, with Te at 1.59 Å beneath it as cut"]}, "method": {"name": "r²SCAN+rVV10 on a slab", "program": "dft", "known_error": "In our r²SCAN tests, work functions were 0.2 eV too low on average and up to 0.7 (37 faces of 16 crystals), and five elements' mean surface energies within 21% of measurement; compounds' are untested."}, "notes": ["The surface stress is rough: in our test on one face of a metal, it went from 0.8 to 1.9 N/m with the mesh and the thickness.", "Layers, chains or molecules can stay where the learned potential left them, with forces under the limit, so the outer atoms' moves are unsure.", "The cut breaks only long contacts, 17.5 Pb–Te (3.61 Å) per nm², for the two new faces together.", "The slab's two sides differ, so its energy and stress are their means, and any pair of numbers is in the order of the terminations.", "The slab is bare and stoichiometric. A learned potential (PET-OMat) chose its cut and starting positions, from which r²SCAN+rVV10 relaxed it, with its middle held. A reconstruction may have been missed, and no other thickness was tried.", "The values leave out spin–orbit coupling."], "caution": "Some of these results are doubtful; see the notes after them.", "structure": {"cell": {"a": 4.455, "c": 18.454}, "sites": [["Pb", "2c", 0, 0, 0.3368], ["Bi", "2d", "1/3", "2/3", 0.1081], ["Te", "1a", 0, 0, 0], ["Te", "2d", "1/3", "2/3", 0.4227], ["Te", "2d", "1/3", "2/3", 0.8005]], "relaxed_in": "r²SCAN+rVV10", "starting_structure": "a calculated one from the Materials Project", "slab": {"atoms": 9, "thickness_A": 18.5, "surface_cell": {"a": 4.45, "b": 4.45, "gamma": 120.0}}}, "values": {"mean_surface_energy_J_per_m2": 0.24, "work_function_eV": null, "mean_tensile_surface_stress_averaged_over_directions_N_per_m": 0.7, "outer_atoms_move_out_from_slab_middle_A": [{"Te": 0.0}, {"Pb": 0.1}]}, "ground_state": {"method": "r²SCAN+rVV10", "program": "dft", "energy_above_hull_meV_per_atom": 68, "magnetic_order": "none"}, "notes_on_the_results": {"notes": ["The crystal has next to no gap, but the slab has one of 0.28 eV, and its Fermi level is taken at the middle of that. So its levels are unreliable, and aren't given as values.", "Another cut of this face gives 0.17 J/m².", "The remaining notes are on the crystal's structure and ground state.", "Another structure of this formula, one from Alexandria in space group P-3m1 too but with its atoms arranged differently, lies 60 meV per atom below the crystal.", "The ground state's bands, in r²SCAN+rVV10, touch or overlap only slightly, and that functional can close a real gap.", "Spin–orbit coupling takes the ground state's density of states at the Fermi level from 0.07 to 0.04 per eV per atom."]}, "run_times": {"this_property": ["The learned potential PET-OMat, first guess at the structure, which DFT may not use (9 atoms): 8 s on 4 vCPUs (AMD EPYC).", "The learned potential PET-OMat, screening and relaxations of candidate slabs, 3 runs (at most 128 atoms): from 73 s (1 face) to 6.3 min (14 faces) on 16 vCPUs (AMD EPYC), summing to 8.8 min.", "r²SCAN+rVV10 relaxation in a fixed cell, 7 runs (cell with vacuum): from 8 s (9 atoms, 81 k-points, 4 steps) to 3.7 min (54 atoms, 9 k-points, 14 steps) on 16 vCPUs (AMD EPYC), summing to 9.6 min.", "r²SCAN+rVV10 single point, 2 runs (9 atoms, 169 k-points, cell with vacuum): 15 to 23 s each on 4 vCPUs (AMD EPYC).", "r²SCAN+rVV10 single point, 10 runs: from 12 s (9 atoms, 676 k-points) to 2.2 min (54 atoms, 26 k-points, cell with vacuum) on 16 vCPUs (AMD EPYC), summing to 11 min.", "r²SCAN+rVV10 single point with band energies (9 atoms, 169 k-points, bands at 16 k-points, cell with vacuum): 12 s on 16 vCPUs (AMD EPYC).", "Together these used 7.9 vCPU-hours.", "These runs were for 7 cuts of its faces together."]}}